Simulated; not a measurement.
{"formula": "BaNi2As2", "space_group": "C2/c", "property": "plasma frequency and Fermi velocity", "method": {"name": "r²SCAN", "program": "The DFT code and BoltzTraP2 26.3.1", "known_error": "In our tests on 28 metals, its plasma frequencies missed the measured ones by 13% in the median and were mostly too high, most of all in the magnets Fe and FeSn, at 1.7 and 2.6 times the measured."}, "notes": ["BoltzTraP2 interpolated the bands from 6014 irreducible k-points. The sums over the Fermi surface are at 300 K, without spin–orbit coupling. The plasma frequency is Drude's, unscreened. All electrons are taken to have one mean free path λ, which isn't calculated. Correlations that make electrons heavier are left out."], "caution": "The crystal's structure or ground state is in some doubt; see the notes after the results.", "values": {"plasma_frequency_eV": 2.8, "rms_fermi_velocity_1e5_m_per_s": 2.93, "resistivity_times_mean_free_path_1e-16_ohm_m2": 20.0, "lowest_plasma_frequency_eV": 2.5, "highest_plasma_frequency_eV": 3.28, "resistivity_times_mean_free_path_along_best_axis_1e-16_ohm_m2": 14.1, "resistivity_times_mean_free_path_along_worst_axis_1e-16_ohm_m2": 25.6}, "measured": ["Measured on BaNi2As2 (I4/mmm): plasma energy 4.33 eV (roughly, in the basal plane, from the sum rule up to 7,500 cm⁻¹, at 300 K, by optical reflectance, on a single crystal).", "Measured on BaNi2As2 (I4/mmm): plasma energy 4.67 eV (single crystal, in the basal plane, 300 K, reflectance)."], "structure": {"cell": {"a": 10.782, "b": 6.541, "c": 7.786, "beta": 133.39}, "sites": [["Ba", "4e", 0, 0.124, 0.25], ["Ni", "8f", 0.107, 0.391, 0.9914], ["As", "8f", 0.1853, 0.3696, 0.7736]], "relaxed_in": "r²SCAN", "starting_structure": "a calculated one from the Alexandria database"}, "ground_state": {"method": "r²SCAN", "program": "dft", "energy_above_hull_meV_per_atom": 15, "magnetic_order": "none"}, "notes_on_the_results": {"notes": ["The plasma frequency is 3.28 eV at 8° from the normal to the ab plane, 2.53 along b and 2.50 at 8° from a, with a root mean square of 2.80. On their own k-mesh, these sums have 0.69 states per eV and atom at the Fermi level.", "The resistivity times λ is 14.1 × 10⁻¹⁶ Ω m² at 8° from the normal to the ab plane, 24.8 at 8° from a and 25.6 along b, with a harmonic mean of 20.0.", "The remaining notes are on the crystal's structure and ground state.", "The crystal lies 15 meV per atom above another structure of this formula, one from the Materials Project in space group I4/mmm."]}, "run_times": {"this_property": ["r²SCAN single point with band energies, 14 runs (10 atoms, 245 k-points): from 17 s (bands at 320 k-points) to 66 s (bands at 1,203 k-points) on 16 vCPUs (Intel Xeon), summing to 9.0 min.", "BoltzTraP2, band interpolation and Boltzmann transport, 4 runs (10 atoms, 5 bands): from 3 s (271 irreducible k-points) to 17 s (2,028 irreducible k-points) on 4 vCPUs (AMD EPYC), summing to 29 s.", "BoltzTraP2, band interpolation and Boltzmann transport (10 atoms, 5 bands, 6,014 irreducible k-points): 1.9 min on 32 vCPUs (AMD EPYC).", "Together these used 3.4 vCPU-hours."]}}